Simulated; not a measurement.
{"formula": "HfZr2NiRh2Al3", "space_group": "Amm2", "property": "surface energy and work function", "of": {"face": "(0 1 1)", "terminations": ["Rh, with Hf at 0.43 Å beneath it as cut", "Al, with ZrNiAl at 1.50 Å, Al at 3.02 Å, Rh at 3.57 Å and Zr at 4.00 Å beneath it as cut"]}, "method": {"name": "r²SCAN on a slab", "program": "dft", "known_error": "In our r²SCAN tests, work functions were 0.2 eV too low on average and up to 0.7 (37 faces of 16 crystals), and five elements' mean surface energies within 21% of measurement; compounds' are untested."}, "notes": ["The slab has no spin, so any moment that Ni would take up at the face is left out.", "The surface stress is rough: in our test on one face of a metal, it went from 0.8 to 1.9 N/m with the mesh and the thickness.", "The slab's two sides differ, so its energy and stress are their means, and any pair of numbers is in the order of the terminations.", "The slab is bare and stoichiometric. A learned potential (PET-OMat) chose its cut and starting positions, from which r²SCAN relaxed it, with its middle held. A reconstruction may have been missed, and no other thickness was tried.", "The values leave out spin–orbit coupling."], "structure": {"cell": {"a": 3.441, "b": 12.23, "c": 7.093}, "sites": [["Hf", "2a", 0, 0, 0], ["Zr", "4d", 0, 0.2028, 0.3928], ["Ni", "2a", 0, 0, 0.597], ["Rh", "4e", 0.5, 0.1653, 0.095], ["Al", "2b", 0.5, 0, 0.35], ["Al", "4e", 0.5, 0.1224, 0.7191]], "relaxed_in": "r²SCAN", "starting_structure": "a calculated one from the Open Quantum Materials Database", "slab": {"atoms": 27, "thickness_A": 18.4, "surface_cell": {"a": 3.44, "b": 7.07, "gamma": 90.0}}}, "values": {"mean_surface_energy_J_per_m2": 2.09, "work_function_eV": [3.98, 4.13], "mean_tensile_surface_stress_averaged_over_directions_N_per_m": 0.6, "outer_atoms_move_out_from_slab_middle_A": [{"Rh": -0.15}, {"Al": -0.26}]}, "ground_state": {"method": "r²SCAN", "program": "dft", "energy_above_hull_meV_per_atom": 1, "magnetic_order": "none"}, "notes_on_the_results": {"notes": ["The cut breaks 16.4 Hf–Al (3.03 Å), 12.3 Rh–Al (2.72 to 2.74 Å), 8.2 Zr–Al (3.01 Å), 8.2 Zr–Rh (2.76 Å) and 4.1 Hf–Ni (2.86 Å) bonds per nm², for the two new faces together.", "Another cut of this face gives 2.07 J/m², as the mean of its two sides."]}, "run_times": {"this_property": ["The learned potential PET-OMat, first guess at the structure, which DFT may not use (9 atoms): 9 s on 4 vCPUs (AMD EPYC).", "The learned potential PET-OMat, screening and relaxations of candidate slabs, 3 runs (at most 112 atoms): from 37 s (1 face) to 4.7 min (12 faces) on 16 vCPUs (AMD EPYC), summing to 6.5 min.", "r²SCAN relaxation in a fixed cell, 4 runs (cell with vacuum): from 67 s (27 atoms, 66 k-points, 5 steps) to 2.5 min (45 atoms, 25 k-points, 7 steps) on 16 vCPUs, summing to 6.5 min.", "r²SCAN single point, 7 runs: from 37 s (9 atoms, 1,408 k-points) to 89 s (45 atoms, 49 k-points, cell with vacuum) on 16 vCPUs, summing to 6.3 min.", "Together these used 5.2 vCPU-hours.", "These runs were for 4 cuts of its faces together."]}}